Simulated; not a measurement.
{"formula": "Tl4PbTe3", "space_group": "I4/mcm", "property": "effective masses", "method": {"name": "r²SCAN+rVV10 without spin–orbit coupling or phonons, as the bare bands' conductivity masses, averaged over each edge's carriers at 300 K", "program": "The DFT code and BoltzTraP2 26.3.1", "known_error": "In our tests on two lead chalcogenides, of whose gaps spin–orbit coupling takes much, masses without it were about four times the measured ones or more."}, "notes": ["A carrier's mass is the harmonic mean over directions.", "The distance to the next band is the least at one k-point, among the states within 0.1 eV of the edge.", "The remaining notes are on the crystal's structure and ground state.", "The ground state's two gaps alone don't show whether spin–orbit coupling has inverted the bands.", "Without spin–orbit coupling, the gap in r²SCAN+rVV10 of a compound of Pb, Bi or Po can be far wider than the real one, as it is in PbTe and Bi₂Te₃.", "With spin–orbit coupling a gap in r²SCAN+rVV10 is usually too narrow, unless the bands are inverted, so it needn't be nearer the real one than the gap without."], "caution": "Some of these results are doubtful; see the notes after them.", "values": {"electron_mass_mₑ": 0.11, "electron_masses_by_direction_mₑ": {"in the ab plane": 0.21, "along c": 0.061}, "electron_density_of_states_mass_mₑ": 0.13, "effective_density_of_conduction_states_at_300_K_per_cm3": 1.2e+18, "conduction_bottom_at": "Γ", "distance_to_the_next_conduction_band_eV": 0.47, "hole_mass_mₑ": 0.24, "hole_masses_by_direction_mₑ": {"in the ab plane": 0.28, "along c": 0.19}, "hole_density_of_states_mass_mₑ": 0.24, "effective_density_of_valence_states_at_300_K_per_cm3": 2.9e+18, "valence_top_at": "Γ", "distance_to_the_next_valence_band_eV": 0.66}, "structure": {"cell": {"a": 8.87, "c": 13.137}, "sites": [["Tl", "16l", 0.146, 0.646, 0.1605], ["Pb", "4c", 0, 0, 0], ["Te", "4a", 0, 0, 0.25], ["Te", "8h", 0.3356, 0.8356, 0]], "relaxed_in": "r²SCAN+rVV10", "starting_structure": "a measured one from the Crystallography Open Database"}, "ground_state": {"method": "r²SCAN+rVV10", "program": "dft", "energy_above_hull_meV_per_atom": 0, "magnetic_order": "none"}, "notes_on_the_results": {"notes": ["Spin–orbit coupling, which is left out, takes much of HSE06's gap, so the real masses may be far from these, and even several times lighter.", "Spin–orbit coupling may invert these bands, which would make these masses false."]}, "run_times": {"this_property": ["r²SCAN+rVV10 single point with band energies, 6 runs (16 atoms, 75 k-points): from 11 s (bands at 18 k-points) to 70 s (bands at 320 k-points) on 16 vCPUs (AMD EPYC), summing to 3.3 min.", "BoltzTraP2, band interpolation and Boltzmann transport (16 atoms, 4 bands, 452 irreducible k-points): 10 s on 4 vCPUs (AMD EPYC).", "Together these used 54 vCPU-minutes."]}}